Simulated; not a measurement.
{"formula": "LaZrTiIr2", "space_group": "I-4m2", "property": "relaxed structure and formation energy", "method": {"name": "r²SCAN", "program": "dft", "known_error": "On alloys and other crystals with few anions or none in our tests, it missed measured formation enthalpies by 0.05 eV per atom and volumes by 1.5% on average. Its competing phases and elements may have used any of our builds. Put on one zero, their energies agreed within 0.13 meV per atom in nine of ten, but about one magnetic run in fifty ended in another state."}, "notes": ["A learned potential took the relaxation's first steps, and DFT finished it. No distortion of lower symmetry was looked for, except any that an order of spins or orbitals brings, so the crystal may be unstable against one.", "The values with spin–orbit coupling rest on a further run, with no atom moved. All the others leave it out.", "The hull is built from a list of measured and predicted phases of these elements, in the same method. Most of those were relaxed by a learned potential and then loosely by DFT, which in a few left the potential's cell as it was.", "In our tests the cohesive energies of 22 transition metals missed by 0.4 eV per atom on average, and a compound carries its elements' errors in proportion.", "The states at the Fermi level are averaged over about 0.1 eV.", "Our list of phases has no other structure of this formula, so none was compared."], "values": {"formation_energy_eV_per_atom": -0.839, "energy_above_hull_meV_per_atom": 23, "cohesive_energy_eV_per_atom": 6.55, "band_gap_eV": 0.0, "states_at_fermi_level_per_eV_per_atom": 0.8, "unenhanced_sommerfeld_coefficient_mJ_per_K2_per_mol_of_atoms": 1.88, "density_g_per_cm3": 10.25, "volume_Å3_per_atom": 21.47, "magnetic_order": "none", "formation_energy_with_spin_orbit_eV_per_atom": -0.839, "band_gap_with_spin_orbit_eV": 0.0, "states_at_fermi_level_with_spin_orbit_per_eV_per_atom": 0.91, "dimensions_of_bonding": 3, "is_polar": false, "nearest_neighbours_Å": {"Ti–Ir": 2.63, "Zr–Ir": 2.63, "La–Ir": 3.4}, "neighbours": {"La": "8 Ir at 3.40 Å, 4 Zr at 3.52 Å and 4 Ti at 3.52 Å", "Zr": "4 Ir at 2.63 Å, 4 Ti at 3.14 Å and 4 La at 3.52 Å [distorted cuboctahedron]", "Ti": "4 Ir at 2.63 Å, 4 Zr at 3.14 Å and 4 La at 3.52 Å [distorted cuboctahedron]", "Ir": "2 Zr at 2.63 Å, 2 Ti at 2.63 Å, 1 Ir at 2.64 Å and 4 La at 3.40 Å"}, "lowest_mixture_of_other_formulas": [{"formula": "LaTi2Ir2", "space_group": "I4/mmm", "share_of_atoms": 0.4, "formation_energy_eV_per_atom": -0.876, "structure_is_from": "OQMD"}, {"formula": "LaZrIr", "space_group": "P4/nmm", "share_of_atoms": 0.36, "formation_energy_eV_per_atom": -0.757, "structure_is_from": "OQMD"}, {"formula": "Zr2TiIr3", "space_group": "Immm", "share_of_atoms": 0.24, "formation_energy_eV_per_atom": -0.999, "structure_is_by_analogy": true}], "energy_above_that_mixture_meV_per_atom": 23}, "structure": {"cell": {"a": 4.434, "c": 10.921}, "sites": [["La", "2a", 0, 0, 0], ["Zr", "2c", 0, 0.5, 0.25], ["Ti", "2d", 0, 0.5, 0.75], ["Ir", "4e", 0, 0, 0.379]], "relaxed_in": "r²SCAN", "before_relaxation": {"source": "a calculated one from the Alexandria database", "space_group": "I-4m2", "cell": {"a": 4.439, "c": 11.014}, "sites": [["La", "2a", 0, 0, 0], ["Zr", "2c", 0, 0.5, 0.25], ["Ti", "2d", 0, 0.5, 0.75], ["Ir", "4e", 0, 0, 0.3799]]}}, "notes_on_the_results": {"notes": ["The formation energy is relative to double hcp La, ω-Zr (lower in r²SCAN than its usual form), ω-Ti (lower in r²SCAN than its usual form) and fcc Ir.", "No lower state came from starting with parallel or opposed spins."]}, "run_times": {"relaxation_and_ground_state": ["The learned potential PET-MAD, first guess at the structure, which DFT may not use (5 atoms): 17 s on 4 vCPUs (AMD EPYC).", "r²SCAN single point, 8 runs: from 8 s (5 atoms, 288 k-points, light settings) to 33 s (10 atoms, 144 k-points, spin-polarised, light settings) on 4 vCPUs (AMD EPYC), summing to 2.2 min.", "r²SCAN single point (10 atoms, 144 k-points, spin-polarised, light settings): 18 s on 16 vCPUs (AMD EPYC).", "r²SCAN relaxation, 2 runs (5 atoms): 16 s (400 k-points, 5 steps) and 22 s (864 k-points, 4 steps) on 4 vCPUs (AMD EPYC).", "r²SCAN single point with band energies (5 atoms, 400 k-points, bands at 184 k-points): 20 s on 4 vCPUs (AMD EPYC).", "r²SCAN single point with density of states (5 atoms, 243 k-points, 1,944-point k-mesh for the density of states): 14 s on 4 vCPUs (AMD EPYC).", "r²SCAN+SOC single point with density of states (5 atoms, 243 k-points, 1,944-point k-mesh for the density of states): 19 s on 16 vCPUs (AMD EPYC).", "Together these used 25 vCPU-minutes."]}}